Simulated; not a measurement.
{"formula": "Ba3GaO5", "space_group": "I4/mcm", "property": "effective masses", "method": {"name": "HSE06 without spin–orbit coupling or phonons, as the bare bands' conductivity masses, averaged over each edge's carriers at 300 K", "program": "dft"}, "notes": ["Holes at 300 K, from the DFT code's levels in HSE06, without spin–orbit coupling, which isn't set up here for magnets. The sums are on a k-mesh of 576 points, which is filled where there are carriers. HSE06's levels were found at 118 distinct points, and give a gap of 0.23 eV.", "The remaining notes are on the crystal's structure and ground state.", "Without a U, r²SCAN can turn an insulating oxide or halide with moments into a metal.", "r²SCAN can give a metal moments that are too large, or that the real one lacks, and can choose the wrong order."], "caution": "Some of these results are doubtful; see the notes after them.", "values": {"electron_mass_mₑ": 1.7, "electron_mass_in_the_lightest_direction_mₑ": 1.3, "electron_mass_in_the_heaviest_direction_mₑ": 5.2, "electron_density_of_states_mass_mₑ": 1.4, "effective_density_of_conduction_states_at_300_K_per_cm3": 4e+19, "hole_mass_mₑ": 2.8, "hole_mass_in_the_lightest_direction_mₑ": 2.1, "hole_mass_in_the_heaviest_direction_mₑ": 3.2, "hole_density_of_states_mass_mₑ": 2.2, "effective_density_of_valence_states_at_300_K_per_cm3": 8.1e+19}, "structure": {"cell": {"a": 7.247, "c": 11.812}, "sites": [["Ba", "4a", 0, 0, 0.25], ["Ba", "8h", 0.1741, 0.6741, 0], ["Ga", "4b", 0, 0.5, 0.25], ["O", "4c", 0, 0, 0], ["O", "16l", 0.14, 0.64, 0.3491]], "relaxed_in": "r²SCAN", "starting_structure": "a calculated one from the Alexandria database"}, "ground_state": {"method": "r²SCAN", "program": "dft", "energy_above_hull_meV_per_atom": 56, "magnetic_order": "ferromagnetic"}, "notes_on_the_results": {"notes": ["Electrons at 300 K, from the DFT code's levels in HSE06, without spin–orbit coupling, which isn't set up here for magnets. The sums are on a k-mesh of 720 points, which is filled where there are carriers. HSE06's levels were found at 116 distinct points, and give a gap of 0.23 eV.", "Over all their valleys, the conductivity mass is 1.31 mₑ in the ab plane and 5.18 along c, with a harmonic mean of 1.75. The density-of-states mass is 1.36 mₑ, and so the complexity factor is 0.7, which is that mass over the conductivity mass's harmonic mean in all three directions, both unrounded, to the power 3/2. Among the calculated states within 0.1 eV of the edge, the next band of its spin lies at least 0.32 eV higher at the same wavevector.", "The magnetic cell is twice as large as the crystal's primitive cell. That folds the bands, so the next band can be the same one, brought from another wavevector.", "The electrons' edge is of the minority spin. The density-of-states mass is that of one band with both spins which would hold as many carriers. In these bands the largest site moment is 0.84 μB, against r²SCAN's 0.62 μB. The masses are averaged over any magnetic domains, with the moments held in their order, which a real crystal may have lost at 300 K.", "The least direct gap is only 0.30 eV. Light masses often go nearly as that gap, and then share HSE06's error in it. Their mean at 300 K can be well above the mass at the edge itself.", "Over all their valleys, the conductivity mass is 3.23 mₑ in the ab plane and 2.13 along c, with a harmonic mean of 2.76. The density-of-states mass is 2.18 mₑ, and so the complexity factor is 0.7, which is that mass over the conductivity mass's harmonic mean in all three directions, both unrounded, to the power 3/2. Among the calculated states within 0.1 eV of the edge, the next band of its spin lies at least 0.09 eV lower at the same wavevector.", "The holes' edge is of the minority spin. The density-of-states mass is that of one band with both spins which would hold as many carriers. In these bands the largest site moment is 0.84 μB, against r²SCAN's 0.62 μB. The masses are averaged over any magnetic domains, with the moments held in their order, which a real crystal may have lost at 300 K.", "The remaining notes are on the crystal's structure and ground state.", "A distortion to a lower symmetry strains the crystal by up to 0.6% and shifts atoms by up to 0.04 Å, which is averaged out in the structure that is given."], "on_the_method": {"known_error": "We have no test on magnets or on so narrow a gap, and in our tests on 15 crystals without moments and with gaps over 1 eV, HSE06's electron masses were typically 10% from the measured ones, while holes' are less sure."}}, "run_times": {"this_property": ["HSE06 single point with band energies, 38 runs (36 atoms, 32 k-points, spin-polarised): from 46 min to 1.9 h (both of those: bands at 7 k-points) on 32 vCPUs, summing to 49 h."]}}